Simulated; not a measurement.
{"what": "The passage of one Au atom through monolayer 1H-TaS₂ with one S vacancy in the upper face.", "series": ["Metals through monolayer 1H-TaS₂ with one S vacancy in the upper face (the metal changes)", "Au through openings in monolayer 1H-TaS₂ (the opening changes)", "Au through sheets with one chalcogen vacancy in the upper face (the sheet changes)"], "method": "Plane-wave PAW DFT in our DFT code, with a smooth cutoff about 420 eV, Gaussian smearing of 0.1 eV, a dipole correction and a search for lower electronic states at each minimum and top. Structures, and every value that names no other method, are from rev-vdW-DF2 on a shifted 2×2 k-mesh, at its own lattice constant. The values of r²SCAN+rVV10, RPBE are single points at those structures, and not their own minima or saddles. RPBE has no dispersion. In our tests r²SCAN+rVV10 made cells of this sheet magnetic with no guest, which is probably false and makes that method's values noisy. Each value under energies includes the change that rev-vdW-DF2 gave on a shifted 4×4 k-mesh. The periodic cell is neutral, with one guest, and the sheet free-standing, with no substrate, metal film or field. Energies are static, with no zero-point or thermal terms, and with collinear spin and no spin–orbit coupling.", "search": "The learned potential PET-MAD-S 1.6 proposed the structures: it dropped the atom on up to ten spots of each face (or of one, where they're alike) and put it at 16 random places in the sheet, all within 2.5 Å of the defect's middle, and relaxed 14 ways through, of which 3 had their minima relaxed in DFT. The minima and tops given here were then relaxed in rev-vdW-DF2, with every atom free and the cell fixed, the tops by a climbing elastic band. The atom was also dropped into the widest channel in rev-vdW-DF2 itself. The path is the lowest over all those hops, which may be joined through copies by symmetry. Hops that looked far lower than the highest weren't climbed. No path was tried on which the atom stays behind in place of one of the sheet's, so a lower route may exist.", "lab_check": "The barriers are unchecked, as we found no measured one for a metal's passage through a known opening. Against related measurements, mostly on supported sheets or bulk crystals, r²SCAN+rVV10 missed two of our marks. Taking a top under the free atom's energy plus 0.3 eV as passable, it gave 4 of 5 reported outcomes (3 of them inferred with DFT's help), but not the only one that was blocked, Au at bilayer silica. For K on graphene it gave a binding 46% (0.46 eV) stronger, and a height just over 7% lower, than those on graphite, against marks of 25% and 7%. It met our marks on 6 bond lengths in graphene's holes (1.2% off on average; 4 are EXAFS fits of N-doped carbon powders) and on adatoms' sites and magnetism (5 of 6 right, but not Co's site).", "known_errors": "The search can miss a lower path or minimum. A second one, with other random starts and twice the effort, moved 5 of 58 random cases' barriers by over 0.1 eV: one down by 0.4 eV (53%), and four up by 8 to 14%. Another learned potential led DFT to a barrier over 0.1 eV lower in 2 of 27 (by 4 to 5%), and to such a deeper minimum in 1 of 28 (by 7% of its binding). Cells about twice as large moved 10 barriers by 0.05 eV on average (1.5% of their mean, but 45% of the smallest), and their binding energies by up to 7%, though the cases that depend most on the k-mesh weren't among them. In 4 cases VASP, on the same structures, differed by up to 0.02 eV in the barrier (at most 8%) and up to 0.13 eV in the binding energy (29% of that one).", "definitions": "A minimum counts if the guest has pulled none of the sheet's atoms from its place and lies within 3.3 Å of the defect's axis, or else only where no other was found. A landing is the lowest such one that an atom dropped from that side relaxed into, which can lie within the sheet, or at which the proposed paths stopped at over 2.1 Å from the middle on that side, if the way from there has the same top. A barrier is the path's top over that landing, so it leaves out the energy to get away again afterwards. The binding energy is the free atom's and the empty sheet's, less that of the deepest minimum that counts, which needn't lie on the path. A height is over the sheet's middle plane, as that lies about the atom. The solid metal is fcc Au.", "empty_sheet": {"cell": "Ta16S31", "unstrained_lattice_constant_A": 3.325, "faces_are_alike": false, "widest_straight_channel_radius_to_the_nuclei_A": 1.9, "cell_moment_muB": {"rev-vdW-DF2": 0.0, "r²SCAN+rVV10": 0.07, "RPBE": 0.0}, "work_function_of_the_upper_face_eV": 5.92, "about": "This is the lowest form that was found from starts near the plain cut. One whose atoms have hopped to other sites could be lower.", "largest_move_as_the_opening_relaxed_A": 0.66}, "free_atom_moment_muB": {"rev-vdW-DF2": 1.0, "r²SCAN+rVV10": 1.0, "RPBE": 1.0}, "energies": {"barrier_from_above_eV": {"rev-vdW-DF2": 4.15, "r²SCAN+rVV10": 4.33, "RPBE": 4.29}, "barrier_from_below_eV": {"rev-vdW-DF2": 4.15, "r²SCAN+rVV10": 4.33, "RPBE": 4.29}, "binding_energy_eV": {"rev-vdW-DF2": 3.64, "r²SCAN+rVV10": 3.89, "RPBE": 2.69}, "top_over_the_free_atom_eV": {"rev-vdW-DF2": 0.51, "r²SCAN+rVV10": 0.44, "RPBE": 1.6}, "deepest_minimum_over_the_solid_metal_eV": {"rev-vdW-DF2": -0.27}, "top_over_the_solid_metal_eV": {"rev-vdW-DF2": 3.88}, "deepest_minimum_over_an_adatom_on_the_perfect_sheet_eV": {"rev-vdW-DF2": -1.87, "r²SCAN+rVV10": -2.18, "RPBE": -1.75}, "top_over_an_adatom_on_the_perfect_sheet_eV": {"rev-vdW-DF2": 2.28, "r²SCAN+rVV10": 2.15, "RPBE": 2.53}}, "agreement": {"barrier_from_above": "The 3 functionals span 0.18 eV (4% of rev-vdW-DF2's value), and agree on the sign.", "binding_energy": "The 3 functionals span 1.20 eV (33% of rev-vdW-DF2's value), and agree on the sign.", "top_over_the_free_atom": "The 3 functionals span 1.16 eV (227% of rev-vdW-DF2's value), and agree on the sign."}, "rates": {"about": "log₁₀ of the passages a second of an atom at the upper landing, by Arrhenius's law with an assumed, and not calculated, attempt frequency of 10¹³ per second. It leaves out getting away on the far side, and the atom's leaving by easier ways.", "at_100_C": {"rev-vdW-DF2": -43.1, "r²SCAN+rVV10": -45.5, "RPBE": -44.9, "spread_in_decades": 2.4}, "at_400_C": {"rev-vdW-DF2": -18.1, "r²SCAN+rVV10": -19.4, "RPBE": -19.1, "spread_in_decades": 1.3}}, "landing_from_above": {"height_A": 1.75, "nearest_neighbours_A": {"Ta": [2.76, 2.77, 2.77]}, "guest_hirshfeld_moment_muB": 0.0, "guest_bader_charge_e": -0.4, "largest_move_of_a_sheet_atom_A": 0.51, "cell_moment_muB": {"rev-vdW-DF2": 0.0, "r²SCAN+rVV10": 0.05, "RPBE": 0.0}, "work_function_of_the_upper_face_eV": 5.87}, "landing_from_below": {"height_A": -1.84, "nearest_neighbours_A": {"Ta": [2.76, 2.76, 2.77]}, "guest_hirshfeld_moment_muB": 0.0, "guest_bader_charge_e": -0.39, "largest_move_of_a_sheet_atom_A": 2.26, "cell_moment_muB": {"rev-vdW-DF2": 0.0, "r²SCAN+rVV10": 0.08, "RPBE": 0.0}, "work_function_of_the_upper_face_eV": 6.02}, "top_of_the_path": {"height_A": -0.24, "nearest_neighbours_A": {"S": [2.5], "Ta": [2.51, 2.66, 2.66]}, "guest_hirshfeld_moment_muB": 0.0, "guest_bader_charge_e": -0.56, "sheet_bonds_opened": ["S–Ta from 2.38 to 4.58 Å"], "largest_move_of_a_sheet_atom_A": 2.9, "cell_moment_muB": {"rev-vdW-DF2": 0.0, "r²SCAN+rVV10": 0.53, "RPBE": 0.0}, "work_function_of_the_upper_face_eV": 5.83, "energy_of_bending_the_sheet_alone_eV": 3.9}, "path": {"about": "From above to below, in rev-vdW-DF2, without the finer mesh. Energies count from the landing from above, and the images' include the smearing's entropy.", "steps": [{"minimum_eV": 0.0, "height_A": 1.75, "nearest_neighbours_A": {"Ta": [2.76, 2.77, 2.77]}}, {"hop": "climbed", "top_eV": 3.98, "images_height_A": [1.75, 2.1, 2.44, 2.8, 2.94, 2.88, 2.46, 1.62, 0.75], "images_eV": [0.0, 1.02, 2.0, 2.19, 2.53, 3.13, 3.58, 3.97, 3.54], "images_cell_moment_muB": [0, 0, 0, 0, 0, 0, 0, 0, 0]}, {"minimum_eV": 3.52, "height_A": 0.75, "nearest_neighbours_A": {"S": [2.41], "Ta": [2.48, 2.67, 2.67]}}, {"hop": "climbed", "top_eV": 4.15, "images_height_A": [0.75, -0.24, -1.01, -1.52, -1.75, -1.84], "images_eV": [3.54, 4.14, 2.75, 1.63, 0.31, 0.0], "images_cell_moment_muB": [0, 0, 0, 0, 0, 0]}, {"minimum_eV": 0.0, "height_A": -1.84, "nearest_neighbours_A": {"Ta": [2.76, 2.76, 2.77]}}], "crosses_this_far_from_the_axis_A": 0.4, "higher_paths_tops_eV": [4.17]}, "structures": {"about": "Cartesian positions in Å, from rev-vdW-DF2, of the guest and of 24 of the sheet's atoms about its way.", "cell": [[13.302, 0.0, 0.0], [-6.651, 11.52, 0.0], [0.0, 0.0, 17.0]], "empty": ["Ta -1.92 1.11 -0.05", "S 0.00 0.00 -0.91", "Ta -3.37 3.79 0.00", "S -1.64 2.89 1.57", "S -1.68 2.93 -1.62", "Ta 0.00 -2.22 -0.06", "S 1.67 -2.86 1.57", "S 1.70 -2.92 -1.63", "Ta 1.93 1.11 -0.06", "S 3.31 -0.02 1.57", "S 3.38 -0.01 -1.63", "Ta 0.00 3.83 -0.02", "S 1.64 2.88 1.57", "S 1.68 2.93 -1.63", "Ta 3.33 -1.92 -0.02", "Ta 4.97 1.02 0.00", "Ta 3.36 3.80 0.00", "Ta -4.97 1.02 0.00", "S -3.32 -0.02 1.57", "S -3.37 -0.01 -1.62", "Ta -1.61 -4.81 0.00", "Ta -3.32 -1.92 -0.02", "S -1.67 -2.86 1.57", "S -1.70 -2.92 -1.63"], "landing_from_above": ["Au 0.00 0.00 1.82", "Ta -1.77 1.02 -0.04", "S 0.00 0.00 -1.42", "Ta -3.34 3.79 0.00", "S -1.64 2.88 1.57", "S -1.65 2.90 -1.59", "Ta 0.00 -2.05 -0.03", "S 1.68 -2.87 1.57", "S 1.68 -2.88 -1.59", "Ta 1.77 1.02 -0.04", "S 3.32 -0.02 1.57", "S 3.34 -0.01 -1.59", "Ta 0.00 3.84 -0.01", "S 1.64 2.88 1.57", "S 1.66 2.90 -1.59", "Ta 3.33 -1.92 0.00", "Ta 4.96 1.00 0.01", "Ta 3.34 3.79 0.00", "Ta -4.96 1.00 0.00", "S -3.32 -0.02 1.57", "S -3.34 -0.02 -1.59", "Ta -1.61 -4.79 0.00", "Ta -3.33 -1.92 -0.01", "S -1.68 -2.86 1.57", "S -1.68 -2.88 -1.59"], "landing_from_below": ["Au 0.00 0.00 -1.89", "Ta -1.78 1.02 -0.03", "S 0.00 0.00 1.35", "Ta -3.34 3.79 -0.07", "S -1.65 2.90 1.52", "S -1.64 2.88 -1.64", "Ta 0.00 -2.04 -0.03", "S 1.68 -2.88 1.52", "S 1.67 -2.87 -1.64", "Ta 1.77 1.02 -0.03", "S 3.34 -0.02 1.53", "S 3.32 -0.02 -1.64", "Ta 0.01 3.84 -0.06", "S 1.66 2.90 1.52", "S 1.64 2.88 -1.64", "Ta 3.33 -1.92 -0.06", "Ta 4.96 1.00 -0.07", "Ta 3.35 3.79 -0.07", "Ta -4.95 1.00 -0.07", "S -3.34 -0.02 1.52", "S -3.32 -0.02 -1.64", "Ta -1.61 -4.79 -0.07", "Ta -3.33 -1.93 -0.06", "S -1.68 -2.88 1.52", "S -1.67 -2.86 -1.64"], "top_of_the_path": ["Au -0.37 0.22 -0.36", "Ta -2.42 1.40 -1.20", "S 0.46 -0.27 1.95", "Ta -3.47 3.91 -0.29", "S -1.73 2.70 0.97", "S -1.64 3.34 -2.16", "Ta 0.09 -2.24 0.54", "S 1.89 -3.12 1.81", "S 1.61 -2.76 -1.32", "Ta 1.99 1.04 0.55", "S 3.65 -0.08 1.81", "S 3.19 -0.02 -1.32", "Ta 0.01 3.88 -0.21", "S 1.57 3.06 1.68", "S 1.71 2.69 -1.43", "Ta 3.44 -1.99 0.15", "Ta 5.04 0.98 0.02", "Ta 3.36 3.83 0.05", "Ta -5.12 1.04 -0.29", "S -3.20 0.14 0.97", "S -3.72 -0.25 -2.16", "Ta -1.64 -4.82 0.05", "Ta -3.36 -1.95 -0.22", "S -1.86 -2.89 1.68", "S -1.48 -2.83 -1.44"]}, "run_times": ["relaxation with rev-vdW-DF2 in our DFT code (3 atoms): 9 s on 8 vCPUs (AMD EPYC).", "starting structures, relaxed by the learned potential PET-MAD-S 1.6 (47 atoms): 53 s on 4 vCPUs (AMD EPYC).", "rev-vdW-DF2 relaxations in our DFT code, with searches for lower electronic states, 25 runs (47 to 48 atoms): 70 to 256 s each on 16 vCPUs (AMD EPYC, Intel Xeon).", "a search for resting places and paths, by the learned potential PET-MAD-S 1.6 (48 atoms): 1,576 s on 8 vCPUs (AMD EPYC).", "rev-vdW-DF2 climbing elastic band in our DFT code, with a search for lower electronic states at its top, 6 runs (48 atoms): 469 to 1,095 s each on 16 vCPUs (AMD EPYC, Intel Xeon).", "single points in our DFT code, with searches for lower electronic states, by rev-vdW-DF2, r²SCAN+rVV10, RPBE, 5 runs (1 to 48 atoms): 34 to 1,935 s each on 16 vCPUs (AMD EPYC).", "single points in our DFT code, with searches for lower electronic states, by rev-vdW-DF2 (47 atoms): 121 s on 16 vCPUs (AMD EPYC).", "rev-vdW-DF2 relaxation of the solid metal in our DFT code (1 atoms): 13 s on 8 vCPUs (AMD EPYC)."]}